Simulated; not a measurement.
{"formula": "Ca2Au9Zn2Sn", "space_group": "C222", "property": "Mössbauer parameters", "of": {"nucleus": "119Sn"}, "method": {"name": "r²SCAN", "program": "dft", "known_error": "In our tests its isomer shifts missed 27 measured ones by 0.12 mm/s on average, and its splittings were typically a quarter off, and too large for tin(II)."}, "notes": ["The parameters are for atoms at rest. Velocities are for the γ ray of 23.87 keV. The splitting has the sign of eQVzz, for the excited level's tabulated quadrupole moment Q of −132 mb (Stone, IAEA, INDC(NDS)-0833, 2021).", "The isomer shift is against CaSnO₃ or SnO₂, from the density at the nucleus by a straight line that is fitted to the measured shifts of 27 sites. How well it ranks similar crystals hasn't been tested.", "Spin–orbit coupling is left out, which can move the gradients at and beside Au and Sn. In our tests it moved some heavy elements' by next to nothing, and Bi's in Bi₂Se₃ by over half."], "structure": {"cell": {"a": 5.371, "b": 10.027, "c": 10.016}, "sites": [["Ca", "4k", 0.25, 0.25, 0.243], ["Au", "2a", 0, 0, 0], ["Au", "4k", 0.25, 0.25, 0.5478], ["Au", "4k", 0.25, 0.25, 0.9443], ["Au", "8l", 0.2492, 0.0519, 0.7499], ["Zn", "2b", 0, 0.5, 0], ["Zn", "2d", 0, 0, 0.5], ["Sn", "2c", 0.5, 0, 0.5]], "relaxed_in": "r²SCAN", "starting_structure": "a calculated one, made by putting other elements into a structure from the Materials Project or the Crystallography Open Database and relaxing it with the learned potential PET-OMat"}, "values": {"sites": {"Sn": {"isomer_shift_mm_per_s": 1.78, "quadrupole_splitting_mm_per_s": 0.41, "Vzz_1e21_V_per_m2": -4.92, "asymmetry": 0.22, "Vzz_axis": "along a (towards a neighbouring Zn)"}}}, "ground_state": {"method": "r²SCAN", "program": "dft", "energy_above_hull_meV_per_atom": 33, "magnetic_order": "none"}, "notes_on_the_results": {"notes": ["By Löwdin's projections, Sn's valence shell holds 1.59 s and 3.21 p electrons, of which the p orbital along the axis of Vzz holds 1.13 electrons, and the two across it 1.04 each on average. These counts move charge from anions to cations, so they compare only between sites with like neighbours, and to about 0.03 electron. In our tests an imbalance of under 0.2 electron followed the gradient poorly. In a few test crystals an s electron was worth about +3.6 mm/s of shift, and a p electron −0.4."]}, "run_times": {"this_property": ["r²SCAN single point with electric field gradients, 2 runs (14 atoms): 16 s (320 k-points) and 50 s (800 k-points) on 16 vCPUs (AMD EPYC).", "r²SCAN single point (14 atoms, 320 k-points): 26 s on 16 vCPUs (AMD EPYC).", "Together these used 25 vCPU-minutes."]}}